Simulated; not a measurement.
{"formula": "MgGa2S4", "space_group": "C2/c", "property": "the electronic and static permittivities, Born charges and optical vibrations at Γ", "method": {"name": "the dielectric response, starting from the crystal as relaxed in revPBE+D3", "program": "our DFT code", "run_in": "revPBE+D3", "as_run": ["Our DFT code calculated the response to a field and the vibrations at Γ by perturbation theory in revPBE+D3, for the relaxed crystal. The k-mesh may be coarse for the vibrations. It wasn't refined further, since a small error in their forces would change the static permittivity by under 4%."], "by_quantity": ["birefringence: revPBE+D3, of the electrons alone, at long wavelengths; in size", "refractive index: revPBE+D3, of the electrons alone, at long wavelengths"], "in_general": "Perturbation theory gives the electronic permittivity and, except in most magnets, the Born charges. Where it can't take the ground state's functional, another stands in. Harmonic vibrations give the ions' part. Against measurements, r²SCAN's electronic permittivity was typically 5% off (HSE06's 2%), at worst 31% high or 66% low, and the top frequency 3%. Across 120 crystals, r²SCAN's static permittivity was typically 4% off below 20, and 21% above. Our DFT code gives the electrons' response and force constants. A repeat uses VASP. Our own scripts take slopes where runs give only forces or Berry phases, impose symmetry and sum rules, find the modes, and apply Gonze and Lee's formulas."}, "notes": ["Our DFT code calculated the response to a field and the vibrations at Γ by perturbation theory in revPBE+D3, for the relaxed crystal. The k-mesh may be coarse for the vibrations. It wasn't refined further, since a small error in their forces would change the static permittivity by under 4%."], "values": {"electronic_permittivity": 5.8, "static_permittivity": 10.3, "refractive_index": 2.409, "birefringence": 0.057, "lowest_optical_vibration_at_Γ_in_cm⁻¹": 58, "highest_vibration_at_Γ_without_the_longitudinal_shift_in_cm⁻¹": 450, "highest_vibration_at_Γ_with_the_longitudinal_shift_in_cm⁻¹": 450}, "structure": {"cell": {"a": 12.513, "b": 22.425, "c": 6.361, "beta": 108.75}, "sites": [["Mg", "4e", 0, 0.0425, 0.25], ["Mg", "4e", 0, 0.2146, 0.25], ["Mg", "4e", 0, 0.8709, 0.25], ["Ga", "8f", 0.182, 0.299, 0.8517], ["Ga", "8f", 0.2033, 0.3749, 0.3758], ["Ga", "8f", 0.2058, 0.4597, 0.8766], ["S", "8f", 0.1098, 0.0439, 0.9821], ["S", "8f", 0.11, 0.1296, 0.4815], ["S", "8f", 0.1151, 0.2985, 0.4828], ["S", "8f", 0.126, 0.2142, 0.993], ["S", "8f", 0.1167, 0.3813, -0.0078], ["S", "8f", 0.1238, 0.459, 0.491]], "relaxed_in": "revPBE+D3", "starting_structure": "a calculated one from the Materials Project"}, "notes_on_the_results": {"notes": ["Electronic permittivity ε∞, with the ions held: 5.72 along b, and from 5.71 to 5.98 in the plane of a and c, with a mean of 5.80. Well below the gap and above the vibrations, the mean gives a refractive index of 2.409, and the birefringence is 0.057.", "Born charges in e, as means over directions, with their range over an element's sites: Mg +2.23 to +2.53, Ga +2.50 to +2.61, S −1.95 to −1.78.", "Static permittivity, with the ions free and the cell held: 10.1 along b, and from 9.63 to 11.0 in the plane of a and c, with a mean of 10.3. Of the 4.45 that the ions add to the mean, 0.70 comes from the vibration at 306 cm⁻¹ (kinetic energy 55% S, 25% Ga and 20% Mg), 0.52 from that at 61 cm⁻¹ (61% S, 26% Ga and 12% Mg) and 0.39 from that at 292 cm⁻¹ (74% S and 19% Ga). The polar vibrations' mean frequency, weighted by what each adds and taken over inverse squares, is 124 cm⁻¹.", "Optical vibrations at Γ, without the longitudinal shift, run from 58 to 450 cm⁻¹, and number 123. The lowest one's kinetic energy is 72% Ga and 28% S, and the highest one's 76% S and 24% Ga. With the field that a long polar wave brings, the polar vibrations reach 445 cm⁻¹ at most, so the highest frequency is still the 450 of one that isn't polar."]}, "run_times": {"this_calculation": ["Our DFT code, revPBE+D3 DFPT Γ-point phonons, permittivity and Born charges with their ground state (42 atoms, 20 k-points, 20-point k-mesh for the density and further k-points of its own for the field's response): 6.5 min on 16 vCPUs (Intel Xeon)."]}}